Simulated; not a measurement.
{"formula": "Tb3CuSiSe7", "space_group": "P6_3", "property": "point defect", "of": {"defect": "P on Si's site"}, "method": {"name": "r²SCAN supercell at one k-point, searched from several starting structures in PBEsol, corrected for its size, and set against HSE06's band edges", "program": "VASP 6.6.1, with our DFT code for the band edges and the permittivity, and pydefect 0.10.1 for the correction"}, "notes": ["Charges from +1 to −1 were calculated, in a supercell of 48 atoms whose images lie 10.3 Å apart. There, at one mean-value k-point, away from Γ, VASP relaxed eleven defect structures with PBEsol, and then, with r²SCAN, the best at each charge that the defect held. A relaxation stops, often at its first step in the second functional, once it is predicted to gain under 4 meV more in the first or 8 meV in the second, and that gain is counted. One that runs out of steps may have up to 50 meV left. The size correction (after Kumagai and Oba) uses a static permittivity of 15.8 to 17.4 by axis.", "Aligned by the mean electrostatic potential, HSE06's valence-band top lies 0.39 eV below r²SCAN's, and its conduction-band bottom 0.12 eV above r²SCAN's, whose gap is 1.84 eV with the supercell's settings. The 4f electrons of Tb are held in the core, so any band edge, level or trapping that they would bring is left out. Unless it is said below, a deep level stays put while those edges move, so its depth changes by that edge's shift.", "The remaining notes are on the crystal's structure and ground state.", "Tb is calculated as trivalent, with its 4f electrons held in the core, so their moment and levels are left out. Its PAW file is pslibrary's, regenerated with an added f projector that was set by agreement with VASP.", "r²SCAN puts Cu's and Ag's filled d levels too high, so such a compound's gap is typically 0.6 to 1.1 eV too narrow, and can close."], "caution": "Some of these results are doubtful; see the notes after them.", "structure": {"cell": {"a": 10.329, "c": 6.017}, "sites": [["Tb", "6c", 0.1328, 0.3562, 0], ["Cu", "2a", 0, 0, 0.452], ["Si", "2b", "1/3", "2/3", 0.5903], ["Se", "2b", "1/3", "2/3", 0.2162], ["Se", "6c", 0.0985, 0.2595, 0.468], ["Se", "6c", 0.1017, 0.5794, 0.7425]], "relaxed_in": "r²SCAN", "starting_structure": "a calculated one from the Materials Project"}, "values": {"host_band_gap_eV": 2.35, "stable_charges": [1, 0, -1], "transition_levels": [{"charges": "+1/0", "above_valence_band_eV": 1.63, "below_conduction_band_eV": 0.72}, {"charges": "0/-1", "above_valence_band_eV": 1.7, "below_conduction_band_eV": 0.66}], "formation_energy_with_fermi_level_at_valence_band_top_eV": {"+1": -0.59, "0": 1.04, "-1": 2.73}, "formation_energy_with_fermi_level_in_mid_gap_eV": 0.58, "growth_for_these_energies": {"favours_the_defect": "most", "chemical_potentials_from_elements_at_0_K_eV": {"P": -0.13, "Si": -1.41}, "in_equilibrium_with": ["solid Tb₂Se₃ (structure by analogy)", "solid CuP₂Se from OQMD", "solid Cu₃PSe₄ from the Materials Project", "solid TbPSe₄ (structure by analogy)"]}, "unpaired_electrons": {"+1": 0, "0": 1, "-1": 0}, "capture_of_a_carrier": {"charge_before": 0, "captures": "hole", "zero_phonon_line_eV": 1.63, "relaxation_energy_eV": 0.41, "mean_phonon_energy_meV": 20, "huang_rhys_factor": 20.6, "classical_barrier_to_nonradiative_capture_eV": 0.9, "emission_peak_if_radiative_eV": 1.22, "emission_width_at_300_K_eV": 0.35}}, "ground_state": {"method": "r²SCAN", "program": "our DFT code", "energy_above_hull_meV_per_atom": 0, "magnetic_order_without_4f_moments": "none"}, "notes_on_the_results": {"notes": ["At a charge of +1, it has 4 Se at 2.22 to 2.25 Å, where Si had 4 Se at 2.25 to 2.28 Å. At a charge of 0, with one unpaired electron and 76% of the atoms' spin on one P and four Se, it has 4 Se at 2.33 to 2.36 Å, where Si had 4 Se at 2.25 to 2.28 Å. At a charge of −1, it has 4 Se at 2.40 to 2.46 Å, where Si had 4 Se at 2.25 to 2.28 Å.", "At a charge of 0 the defect can capture a hole from the valence-band top, which frees 1.63 eV. The atoms then move, by 2.8 amu^½ Å in mass-weighted distance, and give 0.41 eV to phonons, so the emission peaks at 1.22 eV. Of that relaxation, 0.09 eV is the correction for the cell's size, mostly for the ions' polarisation beyond it. The motion and its forces are only those within the cell. By the forces that set off that motion, the phonons' mean energy is 20 meV, and so the Huang–Rhys factor is 21. That makes the band 0.21 eV wide at half its height in the cold, and 0.35 eV at 300 K. The two states' parabolas cross 0.90 eV up, which is the classical barrier to capture without light. Any error in HSE06's gap passes into these energies. Stiff modes rule the phonons' mean energy, so the Huang–Rhys factor is a lower bound. In our tests in GaN, this method's emission peaks were 0.15 to 0.9 eV too low.", "With the Fermi level less than 0.59 eV above the valence-band top its energy is below zero, so it would form until it had pushed the Fermi level back.", "The charge 0 is stable by only 0.03 eV, which is within this method's error, so it may not be stable at all. Only the nearest neighbours are listed, so longer bonds may be left out."], "on_the_method": {"known_error": "Twenty donors' levels were 0.15 eV from measured ones on average, but the seven deeper than 0.1 eV were 0.4 off and the worst 1.4; formation energies were 0.5 eV off for Schottky and Frenkel pairs, nearly all in halides, and a like calculation of neutral oxygen vacancies was 0.8 eV off."}}, "run_times": {"this_property": ["Our DFT code, r²SCAN single point (24 atoms, 36 k-points): 37 s on 4 vCPUs (Intel Xeon).", "Our DFT code, HSE06 single point with band energies (24 atoms, 36 k-points, bands at 2 k-points): 7.5 min on 32 vCPUs (Intel Xeon).", "Our DFT code, r²SCAN single point with band energies (24 atoms, 45 k-points, bands at 4 k-points): 41 s on 4 vCPUs (Intel Xeon).", "Our DFT code, r²SCAN DFPT Γ-point phonons, permittivity and Born charges with their ground state (24 atoms, 45 k-points, 288-point k-mesh for the field's response in a reduced basis): 69 min on 16 vCPUs (AMD EPYC).", "pydefect, finite-size charge corrections, 12 runs: 2 to 4 s each on 4 vCPUs, summing to 33 s.", "Its runs, timed or not, include those on the perfect crystal, and any on an element, but not those behind its hull of competing phases."]}}